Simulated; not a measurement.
{"formula": "FeNb3Se8S2", "space_group": "Pm", "property": "orbital make-up of the electronic states", "method": {"name": "r²SCAN+rVV10, with Löwdin's projections of the states", "program": "our DFT code", "known_error": "In our tests on 61 crystals, our DFT code and VASP agreed within 0.05 eV on a centre and 1 point on a share nine times in ten, but another choice of orbitals often changes a share by 10 to 60% of itself, and typically moves a centre by 0.1 eV, or by 0.3 for an early metal's d and 0.7 for a metal's p."}, "notes": ["Our DFT code projects the states on free atoms' orbitals, made orthogonal by Löwdin's method, and our own script averages over energy, so counts and shares are approximate.", "A shell's centre is the mean energy of the middle 80% of its filled states, over all its element's atoms, and its marks are the means around their 10% and 90% points. Its count includes its share of the bonds, so a formally empty shell has one too.", "Energies are from the Fermi level, and states are counted down to −12 eV, or −17 for Nb 4d, Se 4p and S 3p. A shell may have gaps between its marks, so its centre is a mean and needn't be a level. Weight in a distant band can pull a mark far out, and the centre too.", "Densities of states are of both spins, and are converged to about 5%, except beside narrow peaks and in dips. Those at the Fermi level are averaged over about 0.1 eV, so beside a steep edge they take in its tail.", "The rest of the states lies in shells that aren't named, such as most elements' outer s, or in no orbital, as between the atoms. Most metals' empty p shells aren't projected on, so their neighbours' counts and shares take in part of that weight.", "These states are calculated without spin–orbit coupling, which would split Se 4p.", "The remaining notes are on the crystal's structure and ground state.", "Without a U, r²SCAN+rVV10 can turn an insulating sulfide or selenide with moments into a metal, as r²SCAN did GaV₄S₈ in our tests, though most such metals had no gap in HSE06 either.", "r²SCAN+rVV10 can give a metal moments that are too large, or that the real one lacks, and can choose the wrong order."], "caution": "The crystal's structure or ground state is in some doubt; see the notes after the results.", "values": {"filled_shells": {"Fe 3d": {"electrons_per_atom": 6.4, "centre_eV": -3.01, "lower_mark_eV": -4.9, "upper_mark_eV": -0.6}, "Nb 4d": {"electrons_per_atom": 4.0, "centre_eV": null, "lower_mark_eV": null, "upper_mark_eV": -0.9}, "Se 4p": {"electrons_per_atom": 4.2, "centre_eV": -3.62, "lower_mark_eV": -6.0, "upper_mark_eV": -1.3}, "S 3p": {"electrons_per_atom": 4.5, "centre_eV": -3.67, "lower_mark_eV": -5.5, "upper_mark_eV": -1.4}}, "states_at_the_fermi_level_per_eV_per_atom": 0.3, "mean_states_per_eV_per_atom_in_ranges_from_the_fermi_level": {"−1.5 to 0 eV": 0.39, "−0.3 to 0 eV": 0.34, "0 to 0.3 eV": 0.19, "0 to 1.5 eV": 0.43}, "shares_at_the_fermi_level_percent": {"Nb 4d": 35, "Se 4p": 35, "Fe 3d": 17, "S 3p": 9, "the rest": 4}, "states_at_the_fermi_level_per_eV_per_atom_of_its_element": {"Fe 3d": 0.72, "Nb 4d": 0.5, "Se 4p": 0.18, "S 3p": 0.19}}, "structure": {"cell": {"a": 9.08, "b": 3.492, "c": 10.429, "beta": 115.46}, "sites": [["Fe", "1a", 0, 0, 0], ["Nb", "1a", 0.2799, 0, 0.5522], ["Nb", "1b", 0.0958, 0.5, 0.8281], ["Nb", "1b", 0.8216, 0.5, 0.2741], ["Se", "1a", 0.0405, 0, 0.2777], ["Se", "1a", 0.3168, 0, 0.8275], ["Se", "1a", 0.5823, 0, 0.1522], ["Se", "1a", 0.7106, 0, 0.4031], ["Se", "1b", 0.0609, 0.5, 0.5475], ["Se", "1b", 0.3876, 0.5, 0.4222], ["Se", "1b", 0.5228, 0.5, 0.673], ["Se", "1b", 0.7883, 0.5, 1.001], ["S", "1a", 0.8898, 0, 0.7491], ["S", "1b", 0.1962, 0.5, 0.0742]], "relaxed_in": "r²SCAN+rVV10", "starting_structure": "a calculated one from the Materials Project"}, "ground_state": {"method": "r²SCAN+rVV10", "program": "our DFT code", "energy_above_hull_meV_per_atom": 27, "magnetic_order": "antiferromagnetic", "kind_of_order_is_decided_in_this_method": false}, "notes_on_the_results": {"notes": ["Part of Nb 4d lies far down, among the s bands, which pull its lower mark down to −9.4 eV, and can pull its centre too, which comes out at −3.52 eV, so neither is given as a value.", "Within 1.5 eV of the Fermi level the density of states, per eV and atom and averaged over about 0.1 eV, is highest (0.89) at the upper end of that range. Within 1.5 eV of the Fermi level it is lowest (0.17) at +0.20 eV.", "The remaining notes are on the crystal's structure and ground state.", "The magnetic order is undecided, since the lowest states are too close to rank with confidence."]}, "run_times": {"this_property": ["Our DFT code, r²SCAN+rVV10 single point with density of states (28 atoms, 120 k-points, 532-point k-mesh for the density of states, spin-polarised): 8.5 min on 16 vCPUs (AMD EPYC)."]}}